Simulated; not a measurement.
{"formula": "Ba2GeTe2Se2", "space_group": "P2_1/m", "property": "point defect", "of": {"defect": "Fe on Ge's site"}, "method": {"name": "r²SCAN+rVV10 supercell at one k-point, searched from several starting structures in PBEsol, corrected for its size, and set against HSE06's band edges", "program": "VASP 6.6.1, with our DFT code for the band edges and the permittivity, and pydefect 0.10.1 for the correction", "known_error": "Twenty-nine levels of Ti to Cu, nearly all in tetrahedral semiconductors, were 0.2 eV from measured ones on average, but both in gaps of over 3.5 eV were 0.8 too high; formation energies were 0.5 eV off for Schottky and Frenkel pairs, nearly all in halides, and a like calculation of neutral oxygen vacancies was 0.8 eV off."}, "notes": ["Charges from +2 to −4 were calculated, in a supercell of 56 atoms whose images lie 12.3 Å apart. There, at one mean-value k-point, away from Γ, VASP relaxed 36 defect structures with PBEsol, and then, with r²SCAN+rVV10, the best at each charge that the defect held. A relaxation stops, often at its first step in the second functional, once it is predicted to gain under 4 meV more in the first or 8 meV in the second, and that gain is counted. One that runs out of steps may have up to 50 meV left. The size correction (after Kumagai and Oba) uses a static permittivity of 11.3 to 14.1 by axis.", "Where Fe has a partly filled d or f shell, its levels are less sure, since r²SCAN misplaces such a shell.", "The remaining notes are on the crystal's structure and ground state.", "Without spin–orbit coupling, a narrow gap in r²SCAN+rVV10 of a compound of Sb, Te, Hg or Tl can be too wide as well as too narrow.", "With spin–orbit coupling a gap in r²SCAN+rVV10 is usually too narrow, so it needn't be nearer the real one than the gap without."], "caution": "Some of these results are doubtful; see the notes after them.", "values": {"host_band_gap_eV": 1.55, "stable_charges": [0, -1], "transition_levels": [{"charges": "0/-1", "above_valence_band_eV": 0.56, "below_conduction_band_eV": 0.99}], "formation_energy_with_fermi_level_at_valence_band_top_eV": {"+1": 0.5, "0": 0.38, "-1": 0.94, "-4": 6.0}, "formation_energy_with_fermi_level_in_mid_gap_eV": 0.17, "growth_for_these_energies": {"favours_the_defect": "most", "chemical_potentials_from_elements_at_0_K_eV": {"Fe": -0.23, "Ge": -0.45}, "in_equilibrium_with": ["solid BaSe from the Materials Project", "solid BaTe₂ from the Materials Project", "solid BaFe₂Se₃ from the Materials Project"]}, "unpaired_electrons": {"0": 4, "-1": 5}, "capture_of_a_carrier": {"charge_before": 0, "captures": "electron", "zero_phonon_line_eV": 0.99, "relaxation_energy_eV": 0.26, "mean_phonon_energy_meV": 19, "huang_rhys_factor": 13.6, "classical_barrier_to_nonradiative_capture_eV": 0.5, "emission_peak_if_radiative_eV": 0.73, "emission_width_at_300_K_eV": 0.28}}, "structure": {"cell": {"a": 7.429, "b": 7.211, "c": 9.296, "beta": 108.36}, "sites": [["Ba", "2e", 0.219, 0.25, 0.0546], ["Ba", "2e", 0.2292, 0.25, 0.5568], ["Ge", "2e", 0.7856, 0.25, 0.1989], ["Te", "2e", 0.6062, 0.25, 0.3955], ["Te", "2e", 0.6144, 0.25, 0.9112], ["Se", "4f", 0.0039, 0.0041, 0.7458]], "relaxed_in": "r²SCAN+rVV10", "starting_structure": "a calculated one from the Materials Project"}, "ground_state": {"method": "r²SCAN+rVV10", "program": "our DFT code", "energy_above_hull_meV_per_atom": 0, "magnetic_order": "none"}, "notes_on_the_results": {"notes": ["Aligned by the mean electrostatic potential, HSE06's valence-band top lies 0.24 eV below r²SCAN+rVV10's, and its conduction-band bottom 0.19 eV above r²SCAN+rVV10's, whose gap is 1.11 eV with the supercell's settings. These values leave out spin–orbit coupling, which narrows the ground state's gap by 0.11 eV. Unless it is said below, a deep level stays put while those edges move, so its depth changes by that edge's shift.", "No positive state was found to be stable in the gap (though the crossing (+1/0) lies only 0.12 eV inside the valence band).", "At a charge of −1, with five unpaired electrons and 84% of the atoms' spin on one Fe, it has 2 Se at 2.37 Å and 2 Te at 2.60 Å, where Ge had 2 Se at 2.36 Å and 2 Te at 2.58 Å. At a charge of 0, with four unpaired electrons and 89% of the atoms' spin on one Fe, it has 2 Se at 2.32 Å and 2 Te at 2.56 Å, where Ge had 2 Se at 2.36 Å and 2 Te at 2.58 Å.", "At a charge of 0 the defect can capture an electron from the conduction-band bottom, which frees 0.99 eV. The atoms then move, by 2.4 amu^½ Å in mass-weighted distance, and give 0.26 eV to phonons, so the emission peaks at 0.73 eV. Of that relaxation, 0.12 eV is the correction for the cell's size, mostly for the ions' polarisation beyond it. The motion and its forces are only those within the cell. By the forces that set off that motion, the phonons' mean energy is 19 meV, and so the Huang–Rhys factor is 14. That makes the band 0.17 eV wide at half its height in the cold, and 0.28 eV at 300 K. The two states' parabolas cross 0.50 eV up, which is the classical barrier to capture without light. Any error in HSE06's gap passes into these energies. Stiff modes rule the phonons' mean energy, so the Huang–Rhys factor is a lower bound. This isn't the light of a transition within Fe's own d or f shells, which wasn't calculated. In our tests in GaN, this method's emission peaks were 0.15 to 0.9 eV too low.", "These numbers aren't settled, and are only for information. With the Fermi level at the valence-band top, the formation energy came out at 5.70 eV at a charge of −3.", "With the Fermi level at the valence-band top, the formation energy is 4.70 eV at a charge of −2. By these runs that charge is never stable, and in a larger cell the defect may not keep it.", "With the Fermi level less than 0.61 eV below the conduction-band bottom its energy is below zero, so it would form until it had pushed the Fermi level back.", "At a charge of −4, where it isn't stable, the last carriers may be the band's own, which only so small a cell holds near the defect. Only the nearest neighbours are listed, so longer bonds may be left out."]}, "run_times": {"this_property": ["Our DFT code, r²SCAN single point (14 atoms, 24 k-points): 16 s on 4 vCPUs (AMD EPYC).", "Our DFT code, r²SCAN single point (14 atoms, 90 k-points): 15 s on 16 vCPUs (AMD EPYC).", "Our DFT code, r²SCAN single point with band energies (14 atoms, 24 k-points, bands at 75 k-points): 16 s on 16 vCPUs (AMD EPYC).", "Our DFT code, r²SCAN single point with band energies (14 atoms, 24 k-points, bands at 22 k-points): 26 s on 4 vCPUs (AMD EPYC).", "Our DFT code, HSE06 single point with band energies (14 atoms, 36 k-points, bands at 3 k-points): 3.2 min on 32 vCPUs (AMD EPYC).", "Our DFT code, r²SCAN single point with band energies (14 atoms, 40 k-points, bands at 4 k-points): 19 s on 4 vCPUs (AMD EPYC).", "Our DFT code, r²SCAN DFPT Γ-point phonons, permittivity and Born charges with their ground state (14 atoms, 60 k-points, further k-points of its own for the field's response): 3.7 min on 16 vCPUs (AMD EPYC).", "pydefect, finite-size charge corrections, 43 runs: 2 to 4 s each on 4 vCPUs, summing to 1.8 min.", "Its runs, timed or not, include those on the perfect crystal, and any on an element, but not those behind its hull of competing phases."]}}